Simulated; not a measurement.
{"material": "amorphous Hf₆₀Cu₄₀", "nominal_atomic_percent": {"Cu": 40.0, "Hf": 60.0}, "how_its_cells_were_made": "The learned potential PET-MAD-S 1.6 cooled 6 melts of about 100 atoms (starting temperature 2100 to 2500 K) at 16 to 20 K/ps, with its pressure corrected to DFT's, to 45% of their starting temperature, and then to 300 K in a few ps. VASP, in r²SCAN at one k-point, without spin, then relaxed each glass's atoms and volume at 0 K. So fast a quench leaves more disorder than a real glass has, and the composition may really crystallise or unmix.", "cell": "Number 2 of 6. One cell's values scatter about the glass's.", "atoms_in_the_cell": {"Cu": 40, "Hf": 60}, "structure": {"method": "A learned potential's quench, relaxed in r²SCAN by VASP.", "cubic_cell_side_angstrom": 12.155, "positions_angstrom": {"Cu": [[4.81, 2.38, 10.71], [5.18, 12.12, 10.16], [12.11, 9.36, 9.73], [8.62, 3.04, 7.24], [4.5, 2.39, 6.9], [8.89, 9.0, 4.6], [6.65, 8.92, 10.71], [3.07, 10.56, 7.45], [10.79, 0.53, 3.14], [3.14, 0.58, 3.75], [1.31, 5.47, 7.88], [0.37, 10.89, 11.66], [0.28, 0.17, 5.15], [10.49, 11.93, 6.59], [2.18, 3.33, 6.54], [2.96, 6.24, 0.91], [0.08, 2.04, 1.52], [2.55, 3.19, 11.03], [4.35, 4.89, 2.41], [5.36, 0.88, 0.38], [1.27, 8.75, 3.35], [10.1, 7.28, 5.98], [6.57, 3.62, 3.75], [7.51, 11.94, 1.09], [3.55, 11.8, 1.59], [7.39, 9.27, 0.88], [2.4, 5.57, 10.42], [4.07, 10.13, 3.18], [9.75, 9.68, 6.76], [2.52, 0.84, 6.11], [1.33, 3.31, 8.88], [0.78, 6.91, 1.72], [7.0, 9.83, 6.45], [3.52, 7.61, 3.69], [6.55, 4.37, 9.68], [9.88, 6.92, 10.22], [1.01, 11.82, 9.44], [8.78, 4.57, 10.76], [5.66, 2.91, 1.69], [11.01, 3.72, 7.84]], "Hf": [[0.99, 11.84, 2.12], [11.05, 4.16, 2.95], [11.43, 7.33, 8.09], [7.04, 1.87, 5.49], [6.25, 4.58, 6.61], [2.26, 10.56, 4.91], [0.88, 4.52, 0.47], [0.45, 10.18, 7.31], [10.53, 11.33, 9.38], [8.52, 1.9, 2.59], [6.39, 9.41, 3.65], [8.45, 8.81, 8.82], [10.29, 0.18, 0.19], [11.95, 4.87, 5.71], [3.52, 5.63, 6.08], [5.11, 11.81, 5.94], [2.48, 7.75, 8.39], [5.18, 10.38, 0.15], [4.15, 2.96, 4.46], [11.33, 10.16, 4.49], [9.68, 9.26, 11.55], [1.29, 7.62, 5.71], [4.94, 4.78, 11.91], [2.94, 2.51, 1.68], [4.47, 8.53, 6.01], [10.46, 6.3, 0.61], [2.65, 9.03, 1.16], [7.37, 2.46, 11.77], [8.79, 4.98, 4.77], [1.91, 5.28, 3.49], [0.19, 1.84, 10.8], [8.09, 11.91, 7.62], [3.23, 0.87, 8.61], [10.23, 2.14, 5.33], [5.72, 6.78, 8.62], [9.23, 10.47, 2.29], [5.93, 6.19, 4.05], [2.65, 10.05, 10.38], [8.22, 11.68, 4.66], [11.74, 9.28, 1.38], [5.44, 7.42, 1.49], [2.8, 0.6, 11.55], [7.84, 11.58, 10.62], [8.77, 5.49, 8.22], [0.81, 7.52, 11.22], [4.17, 7.69, 11.05], [5.35, 9.95, 8.7], [10.25, 3.24, 0.19], [1.07, 2.35, 4.16], [7.48, 7.33, 6.21], [11.23, 7.06, 3.71], [6.39, 1.94, 8.67], [7.47, 6.66, 11.48], [11.64, 4.89, 10.07], [5.71, 0.46, 3.02], [3.91, 4.14, 8.8], [0.15, 1.4, 7.56], [7.66, 4.75, 1.65], [9.53, 1.93, 9.54], [8.42, 7.4, 2.6]]}}, "density": {"method": "The volume that VASP's r²SCAN gave after the learned potential's quench.", "known_error": "Against 31 measured amorphous metals it was 3% high on average, and its root-mean-square error in a change was 9%.", "g_per_cm3": 12.3}, "resistivity": {"method": "Calculated by the Kubo–Greenwood formula, in r²SCAN without spin, by our plane-wave PAW DFT code, at 500 eV on a shifted 3×3×3 mesh. The formula's delta function is broadened to a half-width of 0.1 eV at 1/e of its height. The conductivity is averaged over the axes. The structure is VASP's relaxed one, with no thermal motion, so the temperature enters only by the Fermi function. Spin–orbit coupling, localisation beyond the cell, and a real sample's impurities, voids and surfaces are left out.", "known_error": "It narrowly missed our bar on 93 measured amorphous metals with under 40% of Mn, Fe and Co. It was about 10% low on average, and the root-mean-square error of the logarithm was 26% (32% among films), against 53% for one constant. By a split made afterwards, the 71 that are based on transition metals give 21% against 28%, with 83% of clearly different pairs in the right order, where our bar is 85%. All ten that measure over 300 µΩ cm came out at 0.4 to 0.7 of that. Only one of the 93 held nitrogen, and none was a boride or phosphide of an early transition metal.", "cautions": ["Some of these results are doubtful; see the notes after them."], "at_300_k_microohm_cm": 191.0, "at_other_broadenings_microohm_cm": {"0.05 eV": 200.0, "0.2 eV": 182.0, "0.4 eV": 175.0}, "notes_on_the_results": {"cautions": ["In this cell, the program found no broadening at which the conductivity is level at 300 K.", "Among the checked alloys that were calculated at 100 to 200 µΩ cm, one constant did as well as this method (22%), so a small difference from another such alloy may not be real."]}}, "density_of_states": {"method": "Our sums over the same levels, in r²SCAN without spin, by our plane-wave PAW DFT code, each broadened by exp(−x²/s²) with s = 0.15 eV, and counting both spins.", "known_error": "It wasn't checked against measurements. A measured Sommerfeld coefficient is larger than the bare one, by the electrons' coupling to vibrations and spins.", "at_the_fermi_level_per_ev_and_atom": 0.79}, "run_times": ["r²SCAN ground state and Kubo–Greenwood sums in our DFT code (100 atoms): 603 s on 16 vCPUs (AMD EPYC)."]}